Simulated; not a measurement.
{"formula": "NiMn15O32", "space_group": "R-3m", "property": "relaxed structure and formation energy", "method": {"name": "r²SCAN+U (U = 2.4 eV on Ni and 1.7 eV on Mn)", "program": "dft", "known_error": "On oxides and halides with a U in our tests, it missed measured formation enthalpies by 0.03 eV per atom and volumes by 1% on average. Its competing phases and elements may have used any of our builds. Put on one zero, their energies agreed within 0.13 meV per atom in nine of ten, but about one magnetic run in fifty ended in another state."}, "notes": ["A learned potential took the relaxation's first steps, and DFT finished it. No distortion of lower symmetry was looked for, except any that an order of spins or orbitals brings, so the crystal may be unstable against one.", "The hull is built from a list of measured and predicted phases of these elements, in the same method. Most of those were relaxed by a learned potential and then loosely by DFT, which in a few left the potential's cell as it was.", "The energies of the metals with a U, and of O₂, F₂ and Cl₂, each have a shift that is fitted to measured formation enthalpies.", "A label such as Mn1 counts that element's sites, in the structure's order.", "The formation energy is relative to Ni's fitted energy, Mn's fitted energy and O₂'s fitted energy.", "In our tests on oxides, the gap in r²SCAN with a U missed measured ones by 0.5 eV on average, and was about as often too wide as too narrow.", "r²SCAN+U can choose the wrong magnetic order, or give one to a crystal that really has none."], "caution": "Some of these results are doubtful; see the notes after them.", "structure": {"cell": {"a": 11.412, "c": 13.901}, "sites": [["Ni", "3a", 0, 0, 0], ["Mn", "9e", 0.5, 0, 0], ["Mn", "18g", 0.2499, 0, 0.5], ["Mn", "18h", 0.0833, 0.9167, 0.1651], ["O", "6c", 0, 0, 0.2345], ["O", "18h", 0.0732, 0.9268, 0.9142], ["O", "18h", 0.0928, 0.9072, 0.4213], ["O", "18h", 0.167, 0.833, 0.0968], ["O", "36i", 0.0191, 0.2592, 0.2447]], "relaxed_in": "r²SCAN+U (U = 2.4 eV on Ni and 1.7 eV on Mn)", "before_relaxation": {"source": "a calculated one from the Materials Project", "space_group": "R-3m", "cell": {"a": 11.671, "c": 14.205}, "sites": [["Ni", "3a", 0, 0, 0], ["Mn", "9e", 0.5, 0, 0], ["Mn", "18g", 0.2505, 0, 0.5], ["Mn", "18h", 0.0831, 0.9169, 0.1657], ["O", "6c", 0, 0, 0.2352], ["O", "18h", 0.0725, 0.9275, 0.9136], ["O", "18h", 0.0933, 0.9067, 0.4216], ["O", "18h", 0.1667, 0.8333, 0.0976], ["O", "36i", 0.019, 0.2591, 0.2449]]}}, "values": {"formation_energy_eV_per_atom": -1.698, "energy_above_hull_meV_per_atom": 81, "band_gap_eV": 1.88, "density_g_per_cm3": 4.43, "volume_Å3_per_atom": 10.89, "magnetic_order": "ferromagnetic", "kind_of_order_is_decided_in_this_method": true, "net_moment_μB_per_formula_unit": 45.0, "dimensions_of_bonding": 3, "is_polar": false, "nearest_neighbours_Å": {"Ni–O": 1.88, "Mn–O": 1.9}, "neighbours": {"Ni": "6 O at 1.88 Å [NiO₆ octahedron, angles 84 to 96°]", "Mn1, Mn2 and Mn3": "6 O at 1.90 to 1.91 Å [MnO₆ octahedron, angles 82 to 98°]", "O1, O3, O4 and O5": "3 Mn at 1.90 to 1.91 Å", "O2": "1 Ni at 1.88 Å and 2 Mn at 1.91 Å"}, "shortest_distances_of_other_pairs_Å": {"Ni–Mn": 2.82, "Mn–Mn": 2.84}, "lowest_mixture_of_other_formulas": [{"formula": "MnO2", "space_group": "P4_2/mnm", "share_of_atoms": 0.875, "formation_energy_eV_per_atom": -1.836, "structure_is_from": "the Materials Project"}, {"formula": "NiMnO3", "space_group": "R-3", "share_of_atoms": 0.104, "formation_energy_eV_per_atom": -1.655, "structure_is_from": "the Materials Project"}, {"formula": "O2", "share_of_atoms": 0.021}], "energy_above_that_mixture_meV_per_atom": 81}, "notes_on_the_results": {"notes": ["Through its 6 O, Ni shares edges with 6 Mn. Through their 6 O, Mn1 and Mn2 each share edges with 6 Mn. Through its 6 O, Mn3 shares edges with 1 Ni and 5 Mn.", "No other structure of this formula was found to lie lower.", "Occupations of the d shells' natural orbitals, out of 1 for each spin, with U = 1.7 eV on Mn and 2.4 eV on Ni: Ni, majority 1.00 × 2, 0.99, 0.58 × 2 and minority 1.00, 0.99 × 2, 0.49 × 2; Mn1, majority 0.99 × 3, 0.51 × 2 and minority 0.32 × 2, 0.13, 0.10 × 2; Mn2, majority 0.99 × 3, 0.51 × 2 and minority 0.32 × 2, 0.13, 0.10 × 2; Mn3, majority 0.99 × 3, 0.52, 0.51 and minority 0.33, 0.32, 0.13, 0.10, 0.09.", "Whether the band gap is direct is left open, since the calculated cell is nearly 4 copies of a smaller one, whose bands it folds together."]}, "run_times": {"relaxation_and_ground_state": ["The learned potential PET-OMat, first guess at the structure, which DFT may not use (48 atoms): 12 s on 4 vCPUs (AMD EPYC).", "r²SCAN+U single point, 21 runs (spin-polarised): from 8 s (48 atoms, 3×3×3 k-mesh, light settings) to 6.8 min (96 atoms, 50 k-points) on 16 vCPUs, summing to 19 min.", "r²SCAN+U single point, 2 runs (48 atoms, light settings): 44 s (3×3×3 k-mesh) and 69 s (16 k-points, spin-polarised) on 4 vCPUs (Intel Xeon).", "r²SCAN+U relaxation, 4 runs (spin-polarised): from 64 s (48 atoms, 3×3×3 k-mesh, 6 steps) to 2.4 min (96 atoms, 2×2×2 k-mesh, 6 steps) on 16 vCPUs (Intel Xeon), summing to 6.4 min.", "r²SCAN+U single point with band energies, 2 runs (48 atoms, 100 k-points, spin-polarised): 42 s (bands at 9 k-points) and 64 s (bands at 28 k-points) on 16 vCPUs (Intel Xeon).", "Together these used 7.5 vCPU-hours."]}}